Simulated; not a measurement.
{"formula": "LaNiN3", "space_group": "Cmmm", "property": "Bader charges", "method": {"name": "r²SCAN, with Bader's analysis of the density", "program": "our DFT code", "known_error": "In our tests on over 100 crystals, our DFT code's and VASP's mean charges of an element differed by 0.01 e in the median, and by about 0.3 e at most, in perchlorates, where our DFT code's match a calculation with all the electrons."}, "notes": ["Sites are numbered by element in the order of the structure's list, and are given only where an element's atoms differ by 0.05 e or more.", "A Bader charge is not an oxidation state: in a salt it's usually smaller, and in an alloy it also counts how the atoms share the space.", "Our own script averages the atoms' charges, and gives any maximum of the density on a bond between two like atoms of a non-metal or metalloid to those atoms.", "Electrons between the atoms, as in an electride, count as an atom's unless the density has a maximum there."], "caution": "The crystal's structure or ground state is in some doubt; see the notes after the results.", "structure": {"cell": {"a": 5.642, "b": 13.437, "c": 3.45}, "sites": [["La", "4i", 0, 0.1619, 0], ["Ni", "4j", 0, 0.3572, 0.5], ["N", "4f", 0.25, 0.25, 0.5], ["N", "8q", 0.2304, 0.4548, 0.5]], "relaxed_in": "r²SCAN", "starting_structure": "a calculated one from the Alexandria database"}, "values": {"mean_charges_e": {"La": 1.86, "Ni": 0.7, "N": -0.85}, "charges_of_unlike_sites_e": {"N1": -1.52, "N2": -0.52}, "mean_basin_volumes_Å3": {"La": 18.6, "Ni": 12.2, "N": 11.5}}, "ground_state": {"method": "r²SCAN", "program": "our DFT code", "energy_above_hull_meV_per_atom": 36, "magnetic_order": "none"}, "notes_on_the_results": {"notes": ["The remaining notes are on the crystal's structure and ground state.", "The ground state's bands, in r²SCAN, touch or overlap only slightly, and that functional can close a real gap."]}, "run_times": {"this_property": ["Our DFT code, r²SCAN single point with Bader charges (10 atoms, 720 k-points): 44 s on 4 vCPUs (Intel Xeon)."]}}